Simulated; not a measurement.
{"formula": "BaBr2", "space_group": "Pnma", "property": "relaxed structure and ground state", "method": {"name": "r²SCAN+D4", "program": "dft", "in_general": "The crystal is relaxed with density functional theory in a plane-wave PAW code, using r²SCAN+D4, with spin. That is r²SCAN, a meta-GGA functional, with the D4 correction for dispersion forces. DFT starts from a learned potential's guess (PET-MAD or PET-OMat) where that lies near the starting structure, and from the starting structure too where the guess goes far. A few collinear magnetic orders are tried wherever a moment survives, and the relaxation keeps the starting symmetry unless such an order lowers it. All this is at 0 K, for perfectly ordered crystals, without zero-point energy, spin–orbit coupling or a Hubbard U. D4 adds an attraction between pairs of atoms, whose strength goes by their elements, their numbers of neighbours and their estimated charges, and a term for triples. For many elements the pairs' strength can change abruptly with the number of neighbours, which put steps of up to 40 meV per atom in the energies of their measured crystals as we scaled the cells. Such steps turned up with Be, Na, Mg, K, Ca, Cr, Mn, Fe, Co, Ni, Rb, Sr, Tc, Ru, Pd, In, Sn, Cs, Ba, Eu, Re, Os, Tl and Pb, though seldom with some of them. Smaller ones, of up to about 7 meV per atom, also turned up with some of the other elements, most often Mo and W."}, "notes": ["The dispersion term of r²SCAN+D4 can change abruptly with an atom's number of neighbours. As we scaled measured crystals' cells, this put steps of up to 10 meV per atom in the energies of some with Ba. We didn't check this crystal or its elements' references for such a step. One could make its cell and energy wrong."], "values": {"volume_Å3_per_atom": 34.07, "density_g_per_cm3": 4.83, "formation_energy_eV_per_atom": -2.558, "band_gap_eV": 4.77, "least_direct_gap_eV": 4.77, "magnetic_order": "none"}, "structure": {"cell": {"a": 8.277, "b": 4.965, "c": 9.949}, "sites": [["Ba", "4c", 0.2483, 0.25, 0.1181], ["Br", "4c", 0.0276, 0.25, 0.8307], ["Br", "4c", 0.1433, 0.25, 0.4301]], "relaxed_in": "r²SCAN+D4", "starting_structure": "a measured one from the Crystallography Open Database", "before_relaxation": {"space_group": "Pnma", "cell": {"a": 8.276, "b": 4.956, "c": 9.919}, "sites": [["Ba", "4c", 0.2447, 0.25, 0.1149], ["Br", "4c", 0.0284, 0.25, 0.8401], ["Br", "4c", 0.1422, 0.25, 0.4272]]}}, "measured": ["Measured at an unlisted temperature: a = 8.276 Å, b = 4.956 Å and c = 9.919 Å (Brackett et al., Journal of Physical Chemistry 67, 2132, 1963; COD 1527183). The relaxed volume is 0.5% larger. In the measured cell, the relaxed fractional coordinates put every atom within 0.10 Å of its measured place."], "notes_on_the_results": {"notes": ["Relaxed BaBr₂: space group Pnma, 12 atoms in the primitive cell, 34.07 Å³ per atom, 4.83 g/cm³", "Neighbours: Ba has 9 Br at 3.22 to 3.75 Å. Br1 has 5 Ba (1 at 3.39, 2 at 3.41 and 2 at 3.75 Å). Br2 has 4 Ba (1 at 3.22, 2 at 3.24 and 1 at 3.30 Å).", "Formation energy: −2.558 eV per atom, from bcc Ba (space group Im-3m) and solid Br₂ (space group Cmce).", "Magnetism: no moments survive from a start with parallel spins.", "Band gap (r²SCAN+D4): 4.77 eV, direct, at Γ."]}, "run_times": {"this_calculation": ["r²SCAN+D4 single point, 2 runs (12 atoms): 8 s (108 k-points) and 15 s (24 k-points, spin-polarised) on 4 vCPUs (AMD EPYC).", "r²SCAN+D4 relaxation (12 atoms, 24 k-points, 5 steps): 24 s on 4 vCPUs (AMD EPYC).", "r²SCAN+D4 single point with band energies (12 atoms, 24 k-points, bands at 54 k-points): 5 s on 16 vCPUs (AMD EPYC).", "r²SCAN+D4 single point with band energies (12 atoms, 24 k-points, bands at 14 k-points): 10 s on 4 vCPUs (AMD EPYC).", "Together these used 5.1 vCPU-minutes."]}}